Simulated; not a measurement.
{"step": "CH3NH* → CH3* + NH*", "face": "RhAl(110)", "about": "Part of a network of reactions for the thermal atomic layer deposition of RhAl on itself. The slab was cut from the crystal at rev-vdW-DF2's lattice (a = 2.990 Å), and is 6.4 Å thick, with its lowest 50% of atoms held and Al and Rh outermost. In rev-vdW-DF2 it had the lowest surface energy of 8 endings of 5 low-index faces that aren't polar, each in its smallest cell, at chemical potentials midway between those of the film's equilibria with its two neighbouring solids. In rev-vdW-DF2's tests of this slab with Cl, CO and an adatom, a finer k-mesh than the energies' moved an energy of adsorption by up to 0.04 eV (2.3%), a wider cell (where the site was the same) by 0.009 eV (0.5%), and more held layers by 0.06 eV (3.7%), where the percentages are of those energies' mean size.", "method": "Plane-wave PAW DFT in our DFT code. rev-vdW-DF2 made the structures and vibrations, from starts that learned potentials proposed, and r²SCAN+rVV10, optB88-vdW and RPBE are single points on those structures. optB88-vdW is close kin to rev-vdW-DF2, so their agreement shows little, and RPBE has no dispersion, so it binds large fragments too weakly. A star marks what is adsorbed. Each fragment is alone in its cell on a clean face, where a film that grows is crowded and rough. Energies are electronic, with no zero-point energy unless they say so. The slab is Al32Rh32, with its lowest 32 atoms held, in a cell of 1.01 nm² by 22.5 Å, with a dipole correction. Its k-mesh is 2×2 shifted for structures and 3×3 for energies, which are extrapolated from a Gaussian smearing of 0.2 eV. Each energy had a search for lower electronic states. rev-vdW-DF2's also tested for a magnet, and the other methods have spin only where it found one. Wavenumbers are with the slab held still, so by the reduced mass the stretch of a bond to one of its atoms is too low, by up to about half where that atom is much the lighter. Reactants and products are each at their lowest found, and apart, from runs that aren't among those timed here. Atoms count as bonded within 1.22 times the sum of their covalent radii plus 0.1 Å, and hollows of different stacking aren't told apart.", "search": "The learned potential PET-MAD began 18 scans and 40 guesses with the bonds half made, and refined the lowest, which it also tried at 24 other places. Another learned potential climbed from 32 copies of the lowest tops. DFT tried 2 of the lowest paths, and a lower one may exist. Moves between sites and conformers are taken to be faster than the step. One calculator jumped between all these structures, which is the likely cause of any warning on its trajectory's energy.", "known_errors": ["Against 15 barriers of small molecules on Ru, Rh, Ir and NiAl, derived from measurements (three are those of functionals that match molecular beams, one of them RPBE), the mean absolute error was 0.41 eV (46% of the mean size) in rev-vdW-DF2, 0.50 (55%) in r²SCAN+rVV10, 0.35 (39%) in optB88-vdW and 0.16 (18%) in RPBE. On average rev-vdW-DF2 put the 7 from the gas 0.56 eV (77%) too low, the 5 splittings on the surface 0.29 eV (31%) too low and the 3 recombinations 0.28 eV (22%) too high. In rev-vdW-DF2, 29 differences between them of over 0.2 eV (0.87 on average) were 58% off, and 86% had the right sign. So rev-vdW-DF2 missed our pass mark (0.2 eV and 25%, with differences under 50% off and 85% right in sign). RPBE met it. Trends between faces are barely tested. No measured case had a halogen, a precursor or a large ligand, or was on Mo or a silicide.", "A random 162 steps were searched again on PET-MAD alone, about three times as hard and from another seed. In rev-vdW-DF2 its top was over 0.1 eV lower (about 14% of a typical barrier) in 24, and that much higher in 11. Only 10 of the lower ones were converged saddles that lead to the products, and those were at most 0.5 eV lower.", "As a test of the program alone, VASP made r²SCAN+rVV10 single points on the same structures for 1099 steps of smaller fragments without spin. Its barriers differed from our DFT code's by a mean 0.004 eV (0.6% of their mean size), and by at most 0.03."], "outcome": "The top is a saddle that was converged on DFT's forces, with a negative curvature along its mode. DFT relaxations from its two sides gave the structures before and after it. Those could stop at 0.05 eV/Å, so either may be a shelf and no true minimum.", "top_above_the_reactants_eV": {"rev-vdW-DF2": 1.66, "r²SCAN+rVV10": 1.71, "optB88-vdW": 1.68, "RPBE": 1.83, "range": "0.17 eV, 10% of their mean size (0.05 eV without RPBE)"}, "reaction_energy_eV": {"rev-vdW-DF2": -0.11, "r²SCAN+rVV10": -0.28, "optB88-vdW": -0.09, "RPBE": 0.05, "range": "0.33 eV, 249% of their mean size (0.19 eV without RPBE)", "signs": "differ, but only by RPBE's"}, "rates": {"about": "By transition-state theory, at kT/h over the highest in free energy of the top and the two sides, with no tunnelling, diffusion or count of equivalent paths. Where two fragments meet, a constant is per site, and is to be multiplied by both coverages. The adsorbate's atoms vibrate harmonically on a rigid slab, with imaginary modes and those under 50 cm⁻¹ raised to that, which understates the entropy of what is loosely bound.", "°C": [200, 300, 400], "forward": {"rev-vdW-DF2_zero_point_change_to_the_top_eV": -0.16, "rev-vdW-DF2_prefactor_over_the_top_at_300_°C_per_s": "5.7e+12", "log10_rate_constant_per_s": {"rev-vdW-DF2": [-3.3, -0.4, 1.6], "r²SCAN+rVV10": [-3.8, -0.8, 1.3], "optB88-vdW": [-3.5, -0.6, 1.5], "RPBE": [-5.0, -1.8, 0.4], "range": [1.7, 1.4, 1.2], "range_without_RPBE": [0.5, 0.4, 0.3]}}, "backward": {"rev-vdW-DF2_zero_point_change_to_the_top_eV": -0.01, "rev-vdW-DF2_prefactor_over_the_top_at_300_°C_per_s": "4.0e+12", "log10_rate_constant_per_s": {"rev-vdW-DF2": [-6.1, -2.9, -0.6], "r²SCAN+rVV10": [-8.4, -4.7, -2.2], "optB88-vdW": [-6.2, -2.9, -0.6], "RPBE": [-6.2, -2.9, -0.6], "range": [2.3, 1.8, 1.6], "range_without_RPBE": [2.3, 1.8, 1.6]}}}, "in_rev-vdW-DF2": {"apart": {"CH3NH*": "N to 1 Al and 1 Rh", "CH3*": "C to 1 Al and 2 Rh", "NH*": "N to 2 Al and 1 Rh"}, "along_the_path": {"before": {"eV_against_the_top_on_the_structures_mesh": -1.23, "parting_C1–N5_Å": 1.49, "bonded": "N to 2 Al"}, "top": {"eV_against_the_top_on_the_structures_mesh": 0.0, "parting_C1–N5_Å": 2.01, "bonded": "C to 1 Rh; H to 1 Rh; N to 2 Al and 1 Rh"}, "after": {"eV_against_the_top_on_the_structures_mesh": -1.46, "parting_C1–N5_Å": 3.13, "bonded": "C to 1 Rh; N to 2 Al and 2 Rh"}}, "at_the_top": {"bonds_to_the_slab_Å": {"C1–Rh(s)": [2.23], "H3–Rh(s)": [1.83], "N5–Al(s)": [1.95, 1.95], "N5–Rh(s)": [2.4]}, "own_bonds_Å": {"C1–H2": 1.09, "C1–H3": 1.18, "C1–H4": 1.09, "N5–H6": 1.03}, "bader_charge_e": -1.1, "bader_charges_e": {"C1": -0.1, "H2": 0.05, "H3": 0.03, "H4": 0.05, "N5": -1.48, "H6": 0.36}, "work_function_eV": {"clean": 5.05, "with_it": 4.37}, "d_band_centre_of_the_bonded_atoms_when_clean_eV": -1.61, "largest_move_of_a_slab_atom_Å": 0.2, "wavenumbers_cm-1": "587i 141 176 249 306 377 441 734 777 811 909 1205 1249 1409 2117 3017 3103 3323", "structure_Å": "C1 0.00 0.00 2.02; H2 -0.40 -0.84 2.60; H3 -0.93 0.66 1.73; H4 0.66 0.65 2.60; N5 1.51 -1.07 1.24; H6 1.97 -1.40 2.11; Rh(s) -0.63 0.44 -0.06; Al(s) 2.09 0.34 0.03; Al(s) 0.37 -2.09 0.03; Rh(s) 3.06 -2.17 -0.23"}}, "run_times": ["a search for a fragment's poses with the learned potential PET-MAD (70 atoms): 201 s on 16 vCPUs (Intel Xeon).", "a search for a step's saddles with the learned potential PET-MAD (70 atoms): 592 s on 16 vCPUs (AMD EPYC).", "rev-vdW-DF2 search for a saddle and its ends in our DFT code, with the learned potential PET-MAD choosing the steps (70 atoms): 639 s on 16 vCPUs (Intel Xeon).", "rev-vdW-DF2 relaxation of a slab in our DFT code (64 atoms): 21 s on 16 vCPUs (AMD EPYC).", "rev-vdW-DF2 single point on a slab in our DFT code, with a search for lower electronic states, 3 runs (64 to 70 atoms): 12 to 156 s each on 16 vCPUs (AMD EPYC).", "r²SCAN+rVV10 single point on a slab in our DFT code, with a search for lower electronic states, 2 runs (64 to 70 atoms): 55 to 76 s each on 16 vCPUs (AMD EPYC).", "optB88-vdW single point on a slab in our DFT code, with a search for lower electronic states, 2 runs (64 to 70 atoms): 19 to 76 s each on 16 vCPUs (AMD EPYC, Intel Xeon).", "RPBE single point on a slab in our DFT code, with a search for lower electronic states, 2 runs (64 to 70 atoms): 16 to 24 s each on 16 vCPUs (AMD EPYC).", "searches for saddles and their ends with a learned potential, and not DFT (70 atoms): 20 s on one shared H100.", "rev-vdW-DF2 force constants of an adsorbate by finite differences in our DFT code (70 atoms): 319 s on 16 vCPUs (AMD EPYC)."]}